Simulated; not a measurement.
{"formula": "LaErS3", "space_group": "P2_1/m", "property": "refractive index and optical absorption", "method": {"name": "r²SCAN by independent particles, moved to HSE06's gap, without excitons, local fields, phonons or spin–orbit coupling", "program": "our DFT code", "known_error": "We have no test with 4f electrons held in the core, and in our tests on 54 other crystals with direct gaps over 1.2 eV, it missed the refractive index measured below the gap by 3% on average."}, "notes": ["The 4f electrons of Er are held in the core, so every transition from or to them is missing, and the real crystal can absorb light below these onsets. r²SCAN misplaces the f levels of La, so the transitions from or to them are unreliable.", "The onsets share the error of HSE06's gap. In our tests on six semiconductors with 4f electrons in the core, HSE06's gap was narrower than the measured one, mostly an edge of absorption, by 0.35 eV on average and by up to 0.6.", "The remaining notes are on the crystal's structure and ground state.", "Er is calculated as trivalent, with its 4f electrons held in the core, so their moment and levels are left out. Its PAW file is pslibrary's, regenerated with an added f projector that was set by agreement with VASP."], "caution": "Some of these results are doubtful; see the notes after them.", "structure": {"cell": {"a": 11.081, "b": 4.005, "c": 21.63, "beta": 101.28}, "sites": [["La", "2e", 0.0913, 0.25, 0.3651], ["La", "2e", 0.1999, 0.25, 0.0362], ["La", "2e", 0.3096, 0.25, 0.2337], ["La", "2e", 0.6987, 0.25, 0.2659], ["Er", "2e", 0.0286, 0.25, 0.8499], ["Er", "2e", 0.1815, 0.25, 0.5465], ["Er", "2e", 0.447, 0.25, 0.9167], ["Er", "2e", 0.5221, 0.25, 0.587], ["S", "2e", 0.0358, 0.25, 0.2296], ["S", "2e", 0.1251, 0.25, 0.6622], ["S", "2e", 0.2538, 0.25, 0.8252], ["S", "2e", 0.3653, 0.25, 0.4647], ["S", "2e", 0.4556, 0.25, 0.1343], ["S", "2e", 0.4926, 0.25, 0.7193], ["S", "2e", 0.6422, 0.25, 0.0138], ["S", "2e", 0.6571, 0.25, 0.4021], ["S", "2e", 0.7469, 0.25, 0.6721], ["S", "2e", 0.7951, 0.25, 0.8648], ["S", "2e", 0.9133, 0.25, 0.5347], ["S", "2e", 0.9424, 0.25, 0.0575]], "relaxed_in": "r²SCAN", "starting_structure": "a calculated one from the Materials Project"}, "values": {"refractive_index_at_long_wavelengths": 2.56, "electronic_permittivity": 6.55, "refractive_index_at_589_nm": 2.75, "refractive_index_at_589_nm_by_polarisation": {"nearly perpendicular to the ab plane": 2.74, "along b": 2.75, "at 7° from a": 2.77}, "birefringence_at_long_wavelengths": 0.016, "birefringence_at_589_nm": 0.026, "abbe_number": null, "onset_of_direct_absorption_at_1_per_μm_eV": 2.41, "onset_above_band_gap_eV": 0.93, "onset_of_direct_absorption_at_10_per_μm_eV": 3.44, "direct_absorption_at_589_nm_per_μm": 0.26, "efficiency_of_an_ideal_solar_cell_0.5_μm_thick_by_direct_absorption_percent": 9.9}, "ground_state": {"method": "r²SCAN", "program": "our DFT code", "energy_above_hull_meV_per_atom": 0, "magnetic_order_without_4f_moments": "none"}, "notes_on_the_results": {"notes": ["Every transition is moved up by 0.42 eV, which makes the least direct gap 1.48 eV, as in HSE06. That is also its band gap.", "The transition across r²SCAN's least direct gap, at Γ, is forbidden or nearly so: its Kane energy 2|p|²/m is under 0.01 eV. The first transition at that point whose mean Kane energy is 1 eV or more lies 1.64 eV higher.", "Direct absorption that is under 1 per μm, but can still matter in a thick piece, begins at the least direct gap of 1.48 eV.", "Some polarisation reaches 1 per μm at 2.33 eV, and at 2.58 eV all of them do, a spread of 0.24 eV. The first polarisation lies at 13° from a and the last along b, 90° apart.", "Up to 8 eV, the mean ε₂, smoothed by 0.1 eV, has a peak of 9.7 at 6.3 eV.", "Light of 589 nm lies above the direct gap, so the index there is the real part of a complex one, which we haven't tested and which can change fast with the wavelength. The mean index rises by 0.1633 from 656 to 486 nm, for an Abbe number of 10.7, which doesn't count, since the crystal absorbs at or near those wavelengths.", "Sunlight (AM1.5G) offers 29.5 mA/cm² above the band gap of 1.48 eV, of which a film 500 nm thick on a mirror, with no reflection at its front, absorbs 9.3. With only the radiative loss of a perfect absorber with that gap, a film's efficiency would be 9.9%.", "The remaining notes are on the crystal's structure and ground state.", "At its size, the gap in r²SCAN is typically 20 to 40% too narrow, by our tests, and can be under half the real one."]}, "run_times": {"this_property": ["Our DFT code, HSE06 single point with band energies (40 atoms, 6 k-points, bands at 3 k-points): 7.0 min on 32 vCPUs (AMD EPYC).", "Our DFT code, r²SCAN single point with independent-particle optics (40 atoms, 20 k-points, 10-point k-mesh for the optics, 469 bands, k·p interpolation between the k-points): 1.8 min on 16 vCPUs (AMD EPYC).", "Our DFT code, r²SCAN single point with independent-particle optics (40 atoms, 20 k-points, 1 k-point for the optics, 194 empty bands): 48 s on 16 vCPUs (AMD EPYC).", "Together these used 4.4 vCPU-hours."]}}